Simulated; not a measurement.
{"formula": "Cs3Cr2H9", "space_group": "P6_3/mmc", "property": "electric field gradients and quadrupole couplings", "method": {"name": "r²SCAN", "program": "dft", "known_error": "In our tests on 74 crystals, none a known magnet or with a U, 83 quadrupole couplings lay typically 10% from the measured ones, but small ones can be far off, and in four salts with nearly degenerate d orbitals Fe's Mössbauer splittings were mostly 1.6 to 3 times too large."}, "notes": ["The gradients are for atoms at rest. Vzz is the tensor's principal value of largest size. A coupling is the size of eQVzz/h, for the isotope's tabulated quadrupole moment Q (Stone, IAEA, INDC(NDS)-0833, 2021). A site's number counts its element's sites in the structure's order.", "The gradients are those of the magnetic state, whose order, uneven filling of the orbitals or slight distortion can give a site a gradient or an asymmetry that the structure's symmetry forbids. Where it makes a site's atoms differ, the largest is given. An NQR line leaves out the hyperfine field of that order, which would split it.", "Our tests had no ²H.", "The remaining notes are on the crystal's structure and ground state.", "r²SCAN can choose the wrong magnetic order, or give one to a crystal that really has none."], "caution": "The crystal's structure or ground state is in some doubt; see the notes after the results.", "values": {"sites": {"Cs1": {"Vzz_1e21_V_per_m2": 3.16, "asymmetry": 0.0, "isotope": "133Cs", "quadrupole_coupling_size_MHz": 0.262, "highest_NQR_line_MHz": 0.056}, "Cs2": {"Vzz_1e21_V_per_m2": 1.37, "asymmetry": 0.0, "isotope": "133Cs", "quadrupole_coupling_size_MHz": 0.114, "highest_NQR_line_MHz": 0.024}, "Cr": {"Vzz_1e21_V_per_m2": -2.52, "asymmetry": 0.0, "Vzz_axis": "along c", "isotope": "53Cr", "quadrupole_coupling_size_MHz": 9.13, "highest_NQR_line_MHz": 4.56}, "H1": {"Vzz_1e21_V_per_m2": -0.52, "asymmetry": 0.12, "isotope": "2H", "quadrupole_coupling_size_MHz": 0.036, "highest_NQR_line_MHz": 0.028}, "H2": {"Vzz_1e21_V_per_m2": 0.72, "asymmetry": 0.03, "isotope": "2H", "quadrupole_coupling_size_MHz": 0.05, "highest_NQR_line_MHz": 0.038}}}, "structure": {"cell": {"a": 6.375, "c": 15.2}, "sites": [["Cs", "2b", 0, 0, 0.25], ["Cs", "4f", "1/3", "2/3", 0.0795], ["Cr", "4f", "1/3", "2/3", 0.669], ["H", "6h", 0.5457, 0.0914, 0.25], ["H", "12k", 0.207, 0.414, 0.6062]], "relaxed_in": "r²SCAN", "starting_structure": "a calculated one from the Alexandria database"}, "ground_state": {"method": "r²SCAN", "program": "dft", "energy_above_hull_meV_per_atom": 0, "magnetic_order": "antiferromagnetic"}, "notes_on_the_results": {"notes": ["By Löwdin's projections, Cr's d orbitals hold 4.78 electrons, and dxy + dx²−y² − (dxz + dyz)/2 − dz² is −0.01, with z along the axis of Vzz. These counts move charge from anions to cations, so they compare only between sites with like neighbours, and to about 0.03 electron. A positive imbalance makes Vzz more positive, but uneven p orbitals, which aren't counted, often outweigh it.", "The remaining notes are on the crystal's structure and ground state.", "Without a U, the gap in r²SCAN of a compound with moments on an open d shell can be several times too narrow."]}, "run_times": {"this_property": ["r²SCAN single point with electric field gradients (28 atoms, 108 k-points, spin-polarised): 35 s on 16 vCPUs (Intel Xeon).", "r²SCAN single point (28 atoms, 108 k-points, spin-polarised): 26 s on 16 vCPUs (AMD EPYC).", "Together these used 16 vCPU-minutes."]}}